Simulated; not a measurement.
{"property": "capture of carriers at a defect's level", "host": "silicon", "formula": "Si", "space_group": "Fd-3m", "defect": "Au on a site of Si next to an interstitial Li", "symbol": "Au_Si–Li_i", "level": "(0/-1)", "series": ["Capture at the levels of Au_Si–Li_i in silicon", "Capture at the (0/-1) level of Au_Si in silicon, alone and with a neighbouring defect", "Capture at the (0/-1) level of Li_i in silicon, alone and with a neighbouring defect"], "method": "Every value is calculated by DFT, and not measured, in our plane-wave PAW DFT code. Each is under its method's name: the screened hybrid HSE06; DD-r²SCAN, which is r²SCAN with a share of 1/ε∞ = 0.089 of unscreened exact exchange; the middle-range hybrid HISS; or plain r²SCAN, whose gap is too narrow. The cell has 216 sites, on r²SCAN's lattice, with a shifted 2×2×2 k-mesh and smooth cutoffs centred on 330 eV (HSE06 and HISS) and 420 eV (DD-r²SCAN and r²SCAN). Each charge's start came from a search of many sites, shapes and spins in r²SCAN and HSE06, on an earlier build. HSE06 relaxed those starts. To find two states that a downhill path joins, one charge's structure is then given the other charge and relaxed. Each method relaxed both states at those spins, and followed each along the line through the minima, with closed shells kept unpolarised. Lower electronic states were searched for at both minima's structures, and not at the other points. The points take a looser SCF tolerance than the default, which moved a test's energy by under 0.2 meV. Where the carrier leaves its orbital on the defect, the difference of the two curves is extended as a straight line. Levels have Kumagai and Oba's correction (Phys. Rev. B 89, 195205), and count from that method's own band edges. Cross-sections follow Alkauskas, Yan and Van de Walle (Phys. Rev. B 90, 075202), on each method's anharmonic curves. All take HSE06's electron–phonon coupling with the bands within 26 meV of the edge, uncorrected for the cell's charge, and a point charge's Sommerfeld factor at HSE06's harmonic mean mass. That analysis is by our own code. There is no spin–orbit coupling, dispersion term, vibrational entropy or narrowing of the gap by vibrations.", "lab_check": {"result": "This kind missed most of the marks that were set before it was compared with measurements. Only its levels passed. The figures are HSE06's, mostly for Si, Ge and GaN, and no gate oxide or silicon nitride was checked.", "levels": "Passed in HSE06 and DD-r²SCAN, and missed in the other two. 55 of 57 were found, and missed by 0.13 eV on average (10% of the gap), and by up to 0.67. DD-r²SCAN's missed by 0.13, HISS's by 0.18 and r²SCAN's by 0.28. Differences within a host missed by 0.14 eV, which is 90% of their mean size, though those over 0.2 eV had the right sign in 93% of pairs. The only three in oxides (Ga₂O₃ and ZnO) were all about 0.4 eV too shallow (34 to 71% of their depth). HSE06's gaps of GaN and AlN are 8% too narrow, and the other hybrids' 5 to 16% too wide. Oxides' gaps may be further off.", "relaxation_energies": "Missed. 20 were too large by 0.17 eV on average (53% of the measured mean), as an offset and not a factor, and the other hybrids' were larger still. In GaN about 0.07 eV of that comes from how the measured ones are defined. Changes within a host were good to 28%, and those over 0.1 eV had the right sign in 96% of pairs. Ten phonon energies were 37% too low, largely as they leave out the ions beyond the cell.", "light": "Missed. All 16 energies were too low, by 0.45 eV on average (17%; DD-r²SCAN's missed by 12% and HISS's by 11%) and by up to 1.3 in ZnO, though changes over 0.2 eV within a host all had the right sign. Ten widths in GaN were within 11% on average, but their order was unreliable.", "cross_sections": "Missed badly. 30 of 44 got a value. The 16 that release under three times their relaxation energy were off by a median factor of 10, and by up to 10⁵. The other 14 were off by a median factor of about 6,000, and by up to 10¹⁰ or more, nearly all too low, as were all 7 at attractive centres.", "barriers": "Missed. The cross-sections' own had a value for only 11, which missed by 0.02 eV on average, or as much as their size. Of the 16 classical barriers on the curves, 8 were under 0.1 eV, and the rest were 0.12 to 2.3 eV. So a high barrier or a small cross-section here doesn't show that the real capture is slow."}, "known_error": "A random sample, of 69 levels of 25 defects, was repeated in HSE06 in a cell about twice as large, at one k-point. In gaps over 2 eV the levels moved by 0.3% of the gap on average, the relaxation energies by 1.5% of their mean and the barriers by 5% of theirs. In narrower gaps those were 1.3%, 7% and 27%, the last mostly in a few cases. Cross-sections typically moved under twofold, but at worst by over 10⁵ (in Ge). By the later, fuller set of those repeats, about one in nine distances between the minima, and one in seven Huang–Rhys factors, moved by 10% or more. Searching 26 crossings in all coordinates changed their barriers by about 20% of their mean, and lowered 5 by over 0.1 eV. In a small cell, VASP's HSE06 repeated 172 sums of the two relaxation energies to 0.3% of their mean in the wider gaps, and to 0.5% in the narrower. In one more it ended in another electronic state, and was 55% higher. A barrier that rests on an extended curve is rough. Searching 61 defects again, with three times the random moves, found a lower state at 7 of their 183 stable charges (4%).", "definitions": "Q is the mass-weighted distance along the straight line from the higher charge's minimum (x = 0) to the lower's (x = 1). A charge's relaxation energy is its energy at the other's structure above its own minimum. Its phonon energy is from the cell's curvature along Q about that minimum, and its Huang–Rhys factor counts the phonons in its relaxation. A barrier on the curves is the least classical energy at which the two states meet, with the carrier at its band's edge. Tunnelling or a crossing off the line can make a real activation energy far lower, and a repulsive centre's field adds to it. Marcus's is (released − λ)²/4λ, for the mean relaxation energy λ, where the two are within twofold. A capture is inverted if it releases more than the final charge's relaxation energy. Light's energies are vertical ones, between the level and that band's edge. They're given where they lie in the gap and both charges keep the carrier on the defect, and don't show that it glows. A width is at half height, for a Gaussian. It takes one vibration along the line for all those in the cell, and so is narrower than they would give wherever soft and stiff ones both take part. A cross-section is for direct capture by many phonons alone, into one final structure, and is the coefficient over √(3kT/m), with the density-of-states mass. It leaves out capture through excited or hydrogen-like states, other vibrations, Auger capture and light, so a real one can be far larger. The carrier is taken to be in its band, though many oxides trap holes by themselves. A host's atom between the sites, with an empty site beside it, has sometimes just swung aside by about 1 Å, with its bonds whole. A small v is a vacancy.", "notes_with_values_in_HSE06_unless_they_name_another_method": ["Some of these results are doubtful; see the notes after them."], "band_gap_eV": {"HSE06": 1.14, "DD-r²SCAN": 1.15, "HISS": 1.42, "r²SCAN": 0.77}, "level_above_valence_band_eV": {"HSE06": 0.73, "DD-r²SCAN": 0.74, "HISS": 0.91, "r²SCAN": 0.55}, "distance_between_the_minima_u½Å": {"HSE06": 1.74, "DD-r²SCAN": 1.69, "HISS": 1.78, "r²SCAN": 1.3}, "longest_move_of_an_atom_Å": {"HSE06": 0.08, "DD-r²SCAN": 0.08, "HISS": 0.09, "r²SCAN": 0.08}, "states": [{"charge": 0, "net_spin_μB": 2, "structure_in_HSE06": "One Li lies between the sites, with 9 Si at 2.47 to 2.75 Å and 1 Au at 2.48 Å. One Au lies on a 4-fold site of Si, with 4 Si at 2.37 to 2.45 Å and 1 Li at 2.48 Å. Those two atoms are 2.48 Å apart.", "relaxation_energy_eV": {"HSE06": 0.11, "DD-r²SCAN": 0.1, "HISS": 0.12, "r²SCAN": 0.08}, "phonon_energy_meV": {"HSE06": 17, "DD-r²SCAN": 17, "HISS": 18, "r²SCAN": 20}, "Huang_Rhys_factor": {"HSE06": 6.3, "DD-r²SCAN": 6.0, "HISS": 6.9, "r²SCAN": 3.8}}, {"charge": -1, "net_spin_μB": 1, "structure_in_HSE06": "One Li lies between the sites, with 1 Au at 2.43 Å and 9 Si at 2.47 to 2.78 Å. One Au lies on a 4-fold site of Si, with 4 Si at 2.35 to 2.44 Å and 1 Li at 2.43 Å. Those two atoms are 2.43 Å apart.", "relaxation_energy_eV": {"HSE06": 0.1, "DD-r²SCAN": 0.1, "HISS": 0.12, "r²SCAN": 0.06}, "phonon_energy_meV": {"HSE06": 18, "DD-r²SCAN": 18, "HISS": 18, "r²SCAN": 19}, "Huang_Rhys_factor": {"HSE06": 6.0, "DD-r²SCAN": 5.7, "HISS": 6.7, "r²SCAN": 3.3}}], "electron_capture": {"reaction": "Au_Si–Li_i(0) + e⁻ → Au_Si–Li_i(-1)", "centre": "neutral", "energy_released_eV": {"HSE06": 0.41, "DD-r²SCAN": 0.41, "HISS": 0.51, "r²SCAN": 0.22}, "barrier_rests_on_an_extended_curve_in": "HSE06, DD-r²SCAN and HISS", "barrier_on_the_curves_eV": {"HSE06": "0.2 to 0.5, by where the extension begins", "DD-r²SCAN": "0.2 to 0.5, by where the extension begins", "HISS": 0.3, "r²SCAN": "not found, as the level stops moving"}, "Marcus's_barrier_eV": {"HSE06": 0.21, "DD-r²SCAN": 0.23, "HISS": 0.31, "r²SCAN": 0.08}, "emitted_light_eV": {"HSE06": 0.3, "DD-r²SCAN": 0.31, "HISS": 0.39, "r²SCAN": 0.16}, "its_width_at_0_K_eV": {"r²SCAN": 0.03}, "absorbed_light_that_frees_the_carrier_eV": {"HSE06": 0.52, "DD-r²SCAN": 0.52, "HISS": 0.63, "r²SCAN": 0.3}, "direct_multiphonon_cross_section_at_300_K_cm²": {"HISS": 3.1e-20}, "in_HSE06": {"coupling_eV_per_u½Å": 0.0016, "coupling_taken_at": "Au_Si–Li_i(-1)", "Sommerfeld_factor_at_300_K": 1.0}}, "hole_capture": {"reaction": "Au_Si–Li_i(-1) + h⁺ → Au_Si–Li_i(0)", "centre": "attractive", "energy_released_eV": {"HSE06": 0.73, "DD-r²SCAN": 0.74, "HISS": 0.91, "r²SCAN": 0.55}, "barrier_rests_on_an_extended_curve_in": "HSE06, DD-r²SCAN, HISS and r²SCAN", "barrier_on_the_curves_eV": {"HSE06": 0.94, "DD-r²SCAN": 1.02, "HISS": 1.3, "r²SCAN": 0.84}, "Marcus's_barrier_eV": {"HSE06": 0.91, "DD-r²SCAN": 0.98, "HISS": 1.26, "r²SCAN": 0.83}, "emitted_light_eV": {"HSE06": 0.62, "DD-r²SCAN": 0.63, "HISS": 0.79, "r²SCAN": 0.48}, "its_width_at_0_K_eV": {"HSE06": 0.1, "DD-r²SCAN": 0.1, "HISS": 0.11, "r²SCAN": 0.09}, "absorbed_light_that_frees_the_carrier_eV": {"HSE06": 0.84, "DD-r²SCAN": 0.84, "HISS": 1.03, "r²SCAN": 0.62}, "doubts_on_the_cross_section": "In HSE06 the capture releases over three times its relaxation energy, where one vibration gives far too little, and other routes usually take over. An attractive centre often captures much faster through its hydrogen-like states.", "direct_multiphonon_cross_section_at_300_K_cm²": {"HSE06": 3.7e-24, "DD-r²SCAN": "under 1e-24", "HISS": "under 1e-24", "r²SCAN": 4.3e-22}, "in_HSE06": {"coupling_eV_per_u½Å": 0.02, "coupling_taken_at": "Au_Si–Li_i(-1)", "Sommerfeld_factor_at_300_K": 6.9, "coefficient_at_300_K_cm³_per_s": 5.7e-17, "cross_section_cm²": {"150 K": "under 1e-24", "450 K": 9.7e-22}}}, "agreement_between_methods": {"the_level_lies": {"in the gap's upper half": "HSE06, DD-r²SCAN, HISS and r²SCAN"}, "the_electron's_capture_is": {"inverted": "HSE06, DD-r²SCAN, HISS and r²SCAN"}, "the_hole's_capture_is": {"inverted": "HSE06, DD-r²SCAN, HISS and r²SCAN"}, "range_of_λ_among_the_hybrids_as_percent_of_its_mean": 18}, "atoms_in_HSE06": {"orbital_that_takes_the_carrier": "By Löwdin's projections at x = 0.5 and one k-point, which can make like atoms differ, it has 24% on Si4 (mostly p), 22% on Si2 (mostly p) and 11% on Au1 (mostly d), and 9% on the half of the atoms that is furthest from the defect.", "bonds_and_near_distances_that_change_most_Å_from_0_to_-1": ["Li1–Au1 2.481 → 2.434", "Si9–Li1 2.753 → 2.706", "Si4–Au1 2.454 → 2.409", "Si2–Au1 2.450 → 2.410", "Si2–Si11 2.351 → 2.321", "Si12–Si4 2.351 → 2.322"], "columns": "atom | place at x = 0, in Å from the defect's middle | move to x = 1, in Å | moments at x = 0 and 1, in μB", "nearest_atoms": ["Au1 | 0.72 0.71 -0.72 | 0.01 0.03 0.07 | 0.39 0.20", "Li1 | -0.72 -0.71 0.72 | 0.03 0.04 0.02 | 0.02 0.01", "Si1 | 2.07 2.09 -2.08 | -0.03 -0.04 -0.02 | 0.03 0.02", "Si2 | 1.99 -0.77 0.77 | 0.01 -0.04 -0.06 | 0.20 0.05", "Si3 | -0.77 -0.76 -1.99 | 0.06 0.06 0.01 | 0.21 0.20", "Si4 | -0.76 2.00 0.76 | -0.04 0.02 -0.05 | 0.21 0.04", "Si5 | -2.16 -2.15 -0.69 | 0.04 0.04 0.00 | 0.02 0.03", "Si6 | -2.15 0.69 2.15 | 0.00 0.04 -0.01 | 0.02 0.00", "Si7 | 0.68 -2.15 2.16 | 0.03 0.00 -0.01 | 0.02 0.00", "Si8 | -0.73 -3.47 0.73 | 0.01 0.01 0.00 | 0.00 0.00", "Si9 | -0.73 -0.73 3.47 | 0.01 0.01 -0.03 | 0.00 0.00", "Si10 | -3.47 -0.73 0.73 | 0.01 0.01 0.00 | 0.00 0.00", "Si11 | 3.35 -2.07 -0.64 | 0.04 -0.04 0.02 | 0.04 0.00", "Si12 | -2.08 3.35 -0.64 | -0.04 0.04 0.03 | 0.04 0.00"]}, "curves_in_HSE06": {"columns": "x | Q in u½Å | the cell's energy in eV above its own minimum, of Au_Si–Li_i(0) | of Au_Si–Li_i(-1). Brackets mark a point that the curve leaves out, as one charge's electrons are changing their state there or before it, and a dash one that wasn't obtained.", "points": ["-4.90 | -8.52 | 2.590 | –", "-3.60 | -6.26 | 1.401 | –", "-2.37 | -4.12 | 0.603 | –", "-1.14 | -1.98 | 0.138 | (0.270)", "0.00 | 0.00 | 0.000 | (0.105)", "0.25 | 0.43 | 0.007 | 0.061", "0.50 | 0.87 | 0.027 | 0.027", "0.75 | 1.30 | 0.061 | 0.007", "1.00 | 1.74 | 0.109 | 0.000", "2.13 | 3.70 | (0.435) | 0.145", "3.29 | 5.72 | – | 0.603", "4.49 | 7.80 | – | 1.396", "5.76 | 10.01 | – | 2.589"]}, "host_crystal": {"primitive_cell_Å": ["0.0000 2.7221 -2.7221", "-2.7221 -2.7221 0.0000", "0.0000 2.7221 2.7221"], "supercell_matrix": [[-3, -6, -3], [-3, 0, 3], [-3, 0, -3]], "nearest_image_Å": 16.3, "means_over_directions_in_HSE06": {"optical_permittivity": 11.22, "static_permittivity": 11.2}, "masses_of_one_band_and_valley_in_HSE06": {"electron": {"density_of_states": 0.32, "harmonic_mean": 0.26}, "hole": {"density_of_states": 0.57, "harmonic_mean": 0.22}}}, "notes_on_the_results": {"notes_with_values_in_HSE06_unless_they_name_another_method": ["Au_Si–Li_i(0) has parallel spins that are shared among several atoms, which a hybrid's single determinant may favour too much.", "In the search for starts Au_Si–Li_i(0) had another spin within 0.1 eV, so its spin is undecided.", "In HSE06 and DD-r²SCAN the range of the electron's barrier includes an extension from a point at which two orbitals seem to mix, which tends to be too high.", "In HSE06, DD-r²SCAN and HISS the carrier changes its orbital on the defect between the minima. The curves keep to one orbital, so barriers beyond that change are less sure.", "In r²SCAN the level stops moving along the line before it reaches the conduction band. An excited state, which an extended curve may follow, or other motions could still take it there, so this doesn't show that electrons are captured slowly.", "In r²SCAN the carrier moves to other atoms on the way to the conduction band, and the curves follow it. Its first orbital might still reach the band."]}, "run_times": ["HSE06 relaxation and search for lower electronic states in our DFT code, 3 runs (217 atoms): 35 to 55 s each on one H100.", "HSE06 in our DFT code: both charges' relaxations, the points of both curves, and the searches for lower electronic states (217 atoms): 453 s on one H100.", "HSE06 relaxation of the perfect supercell, and band edges in the primitive cell, in our DFT code (216 atoms): 14 s on one H100.", "HSE06 electron–phonon couplings with the band edges in our DFT code (217 atoms): 354 s on one H100.", "DD-r²SCAN in our DFT code: both charges' relaxations, the points of both curves, and the searches for lower electronic states (217 atoms): 763 s on one H100.", "DD-r²SCAN relaxation of the perfect supercell, and band edges in the primitive cell, in our DFT code (216 atoms): 18 s on one H100.", "HISS in our DFT code: both charges' relaxations, the points of both curves, and the searches for lower electronic states (217 atoms): 562 s on one H100.", "HISS relaxation of the perfect supercell, and band edges in the primitive cell, in our DFT code (216 atoms): 37 s on one H200.", "r²SCAN in our DFT code: both charges' relaxations, the points of both curves, and the searches for lower electronic states (217 atoms): 5,264 s on 32 vCPUs (AMD EPYC 9755).", "r²SCAN relaxation of the perfect supercell, and band edges in the primitive cell, in our DFT code (216 atoms): 38 s on 32 vCPUs (AMD EPYC)."]}